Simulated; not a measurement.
{"formula": "Ag5Zn4Al", "space_group": "P4/mmm", "property": "plasma frequency and Fermi velocity", "method": {"name": "r²SCAN", "program": "The DFT code and BoltzTraP2 26.3.1", "known_error": "In our tests on 28 metals, its plasma frequencies missed the measured ones by 13% in the median and were mostly too high, most of all in the magnets Fe and FeSn, at 1.7 and 2.6 times the measured."}, "notes": ["BoltzTraP2 interpolated the bands from 2189 irreducible k-points. The sums over the Fermi surface are at 300 K, without spin–orbit coupling. The plasma frequency is Drude's, unscreened. All electrons are taken to have one mean free path λ, which isn't calculated. Correlations that make electrons heavier are left out."], "values": {"plasma_frequency_eV": 8.18, "rms_fermi_velocity_1e5_m_per_s": 13.5, "resistivity_times_mean_free_path_1e-16_ohm_m2": 10.2, "lowest_plasma_frequency_eV": 7.61, "highest_plasma_frequency_eV": 8.45, "resistivity_times_mean_free_path_along_best_axis_1e-16_ohm_m2": 9.49, "resistivity_times_mean_free_path_along_worst_axis_1e-16_ohm_m2": 11.8}, "structure": {"cell": {"a": 3.176, "c": 15.458}, "sites": [["Ag", "1a", 0, 0, 0], ["Ag", "2g", 0, 0, 0.1986], ["Ag", "2g", 0, 0, 0.3981], ["Zn", "2h", 0.5, 0.5, 0.0989], ["Zn", "2h", 0.5, 0.5, 0.2963], ["Al", "1d", 0.5, 0.5, 0.5]], "relaxed_in": "r²SCAN", "starting_structure": "a calculated one, made by putting other elements into a structure from the Materials Project or the Crystallography Open Database and relaxing it with the learned potential PET-OMat"}, "ground_state": {"method": "r²SCAN", "program": "dft", "energy_above_hull_meV_per_atom": 26, "magnetic_order": "none"}, "notes_on_the_results": {"notes": ["The plasma frequency is 8.45 eV in the ab plane and 7.61 along c, with a root mean square of 8.18. On their own k-mesh, these sums have 0.22 states per eV and atom at the Fermi level.", "The resistivity times λ is 9.49 × 10⁻¹⁶ Ω m² in the ab plane and 11.8 along c, with a harmonic mean of 10.2."]}, "run_times": {"this_property": ["r²SCAN single point with band energies (10 atoms, 288 k-points, bands at 63 k-points): 17 s on 4 vCPUs (AMD EPYC).", "r²SCAN single point with band energies, 11 runs (10 atoms, 288 k-points): from 7 s (bands at 330 k-points) to 17 s (bands at 730 k-points) on 16 vCPUs, summing to 2.5 min.", "BoltzTraP2, band interpolation and Boltzmann transport, 5 runs (10 atoms, 6 bands): from 12 s (144 irreducible k-points) to 58 s (2,189 irreducible k-points) on 4 vCPUs (AMD EPYC), summing to 2.0 min.", "Together these used 50 vCPU-minutes."]}}